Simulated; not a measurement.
{"formula": "BaCa2S3", "space_group": "P-3m1", "property": "large polarons", "method": {"name": "r²SCAN+rVV10, by Fröhlich's model and Feynman's solution of it, from the band masses, the Born charges and the vibrations at Γ, with the response to a field in r²SCAN", "program": "dft", "known_error": "In our tests on six simple semiconductors and halides, the electrons' coupling lay within 20% of the value that follows from measurements in five (listed by Devreese, arXiv:cond-mat/0004497) and was half of it in CuCl (whose measured phonon we took from memory), and holes, edges of d or f bands and compounds of Pb, Bi or Po weren't tested."}, "notes": ["Masses are in electron masses, at the polar phonons' energy from each band edge, and α is the Fröhlich coupling. The model leaves out short-range forces, which can trap a carrier whatever its α.", "The remaining notes are on the crystal's structure and ground state.", "The gap in r²SCAN+rVV10 is typically 20 to 30% too narrow, by our tests."], "structure": {"cell": {"a": 4.168, "c": 10.311}, "sites": [["Ba", "1a", 0, 0, 0], ["Ca", "2d", "1/3", "2/3", 0.3456], ["S", "1b", 0, 0, 0.5], ["S", "2d", "1/3", "2/3", 0.8081]], "relaxed_in": "r²SCAN+rVV10", "starting_structure": "a calculated one from the Open Quantum Materials Database"}, "values": {"electron_frohlich_coupling": 1.7, "electron_polaron_binding_meV": 67, "electron_polaron_mass_m_e": 0.63, "hole_frohlich_coupling": 2.02, "hole_polaron_binding_meV": 80, "hole_polaron_mass_m_e": 1.1, "mean_longitudinal_polar_phonon_meV": 39}, "ground_state": {"method": "r²SCAN+rVV10", "program": "dft", "energy_above_hull_meV_per_atom": 46, "magnetic_order": "none"}, "notes_on_the_results": {"notes": ["ε∞ is 4.64 and ε₀ is 11.6, and 1/ε∞ − 1/ε₀, as a mean over directions, is 0.130. The longitudinal polar modes that screen most lie at about 40 meV.", "Electrons, at M: the conductivity mass is 0.44, and α uses ⟨√m⟩² = 0.48. Summed over the polar modes, α is 1.70, and with a mean phonon of 39 meV the length √(ħ/2mω) is 14.3 Å. The polaron is bound by 66.9 meV, and its mass is 0.63. With the band's anisotropy, the coupling adds to the polaron's mass, to first order, as α = 1.89 would in a round band. By direction and band, the masses run from about 0.32 to 1.3 or more, so one mass stands for them only roughly.", "Holes, at Γ: the conductivity mass is 0.74, and α uses ⟨√m⟩² = 0.68. Summed over the polar modes, α is 2.02, and with a mean phonon of 39 meV the length √(ħ/2mω) is 12.0 Å. The polaron is bound by 80.0 meV, and its mass is 1.1.", "Each band within 0.12 eV of an edge is calculated out to 0.4 Å⁻¹ from it, and interpolated smoothly between the calculated directions. The conductivity mass is from the carriers' mean squared speed in those bands, by Boltzmann's weights. Their kT is set to two fifths of the phonons' energy, so that a parabolic band's current would be carried at that energy.", "For the coupling and the range of masses, a band is taken as a parabola in each direction, which understates α and the polaron's mass where it flattens further out. Where it doesn't reach the phonons' energy, the parabola is fitted where it comes nearest to that, and is rough. In the coupling, a split-off band counts by its Boltzmann factor at 300 K, or is left out if it's over 0.04 eV away and flat in some direction. A polaron's mass is the conductivity mass times the factor that Feynman's whole solution gives for the ellipsoid that best fits its band."]}, "run_times": {"this_property": ["r²SCAN+rVV10 finite-difference Γ-point phonons with their ground state (6 atoms, 144 k-points): 21 s on 16 vCPUs (Intel Xeon).", "r²SCAN DFPT permittivity and Born charges with their ground state (6 atoms, 144 k-points, further k-points of its own for the field's response): 8 s on 16 vCPUs (Intel Xeon).", "r²SCAN+rVV10 single point with band energies, 2 runs (6 atoms, 72 k-points): 7 s (bands at 98 k-points) and 7 s (bands at 56 k-points) on 4 vCPUs (Intel Xeon).", "Together these used 8.7 vCPU-minutes."]}}